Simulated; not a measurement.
{"formula": "Pb15TiO17", "space_group": "Pmm2", "property": "band gap", "method": {"name": "HSE06, without phonons or spin–orbit coupling, but for the values that name the coupling", "program": "dft", "known_error": "In our tests on 150 semiconductors to which it gave 1 to 4 eV, HSE06 missed the measured gap by 0.3 eV on average, and was up to about 1 eV too narrow in ionic ones."}, "notes": ["Whether the gap is direct is left open, since the calculated cell is nearly 8 copies of a smaller one, whose bands it folds together.", "The change that spin–orbit coupling makes to the gap is from HSE06 made self-consistent with it.", "In our tests on 16 gaps under 4 eV, HSE06 with the coupling was 0.2 eV narrower than measured on average, and it can be 1 eV narrower in an ionic crystal."], "values": {"band_gap_eV": 1.93, "gap_type": null, "least_direct_gap_eV": null, "band_gap_with_spin_orbit_eV": 1.88}, "structure": {"cell": {"a": 3.824, "b": 32.884, "c": 4.895}, "sites": [["Pb", "1a", 0, 0, 0], ["Pb", "2g", 0, 0.1264, 0], ["Pb", "2g", 0, 0.2527, 1], ["Pb", "2g", 0, 0.3792, 0.9961], ["Pb", "2h", 0.5, 0.0632, 0.5201], ["Pb", "2h", 0.5, 0.1896, 0.5202], ["Pb", "2h", 0.5, 0.3159, 0.52], ["Pb", "2h", 0.5, 0.4425, 0.4988], ["Ti", "1b", 0, 0.5, 0.9132], ["O", "1b", 0, 0.5, 0.2666], ["O", "1c", 0.5, 0, 0.7419], ["O", "1d", 0.5, 0.5, 0.7923], ["O", "2g", 0, 0.0632, 0.7782], ["O", "2g", 0, 0.1895, 0.7782], ["O", "2g", 0, 0.3159, 0.7779], ["O", "2g", 0, 0.444, 0.7815], ["O", "2h", 0.5, 0.1264, 0.742], ["O", "2h", 0.5, 0.2528, 0.742], ["O", "2h", 0.5, 0.379, 0.74]], "relaxed_in": "r²SCAN+rVV10", "starting_structure": "a calculated one from the Materials Project"}, "ground_state": {"method": "r²SCAN+rVV10", "program": "dft", "energy_above_hull_meV_per_atom": 5, "band_gap_eV": 1.53, "band_gap_with_spin_orbit_eV": 1.48, "magnetic_order": "none"}, "run_times": {"this_property": ["HSE06 single point with band energies, 2 runs (33 atoms): 57 s (18 k-points, bands at 2 k-points) and 3.7 min (30 k-points, bands at 4 k-points) on 32 vCPUs (Intel Xeon).", "HSE06+SOC single point with band energies (33 atoms, 18 k-points, bands at 2 k-points): 17 min on 8 vCPUs (AMD EPYC).", "Together these used 4.7 vCPU-hours."]}}